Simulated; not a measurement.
{"formula": "K2NaDyF6", "space_group": "I4/m", "property": "band gap", "method": {"name": "HSE06, without phonons or spin–orbit coupling", "program": "our DFT code"}, "notes": ["Real 4f levels can lie within the gap, and absorb light below it.", "Coordinates of k are in the reciprocal axes of the conventional cell.", "The remaining notes are on the crystal's structure and ground state.", "Dy is calculated as trivalent, with its 4f electrons held in the core, so their moment and levels are left out. Its PAW file is pslibrary's, regenerated with an added f projector that was set by agreement with VASP."], "structure": {"cell": {"a": 6.066, "c": 8.845}, "sites": [["K", "4d", 0, 0.5, 0.25], ["Na", "2a", 0, 0, 0], ["Dy", "2b", 0, 0, 0.5], ["F", "4e", 0, 0, 0.2554], ["F", "8h", 0.1919, 0.3206, 0]], "relaxed_in": "r²SCAN", "starting_structure": "a calculated one, made by putting other elements into a structure from the Materials Project or the Crystallography Open Database and relaxing it with the learned potential PET-OMat"}, "values": {"band_gap_eV": 8.85, "gap_type": "direct", "valence_top_at": "Γ", "conduction_bottom_at": "Γ", "least_direct_gap_eV": 8.85}, "ground_state": {"method": "r²SCAN", "program": "our DFT code", "energy_above_hull_meV_per_atom": 36, "band_gap_eV": 7.55, "magnetic_order_without_4f_moments": "none"}, "notes_on_the_results": {"notes": ["The valence bands are as high at a point near k = (0, 0, 0.22), to within 0.01 eV."], "on_the_method": {"known_error": "In our tests on 19 halides to which it gave over 6 eV, HSE06 was 2 eV narrower than the measured gap on average."}}, "run_times": {"this_property": ["Our DFT code, HSE06 single point with band energies (10 atoms, 3×3×3 k-mesh, bands at 6 k-points): 28 s on 16 vCPUs (Intel Xeon 6975P-C)."]}}